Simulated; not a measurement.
{"step": "AlCpI* → Al(Cp)* + I*", "abbreviations": {"Cp": "cyclopentadienyl, C5H5"}, "face": "Al₃Sc(111)", "about": "Part of a network of reactions for the thermal atomic layer deposition of Al3Sc on itself. The slab was cut from the crystal at rev-vdW-DF2's lattice (a = 4.094 Å), and is 7.3 Å thick, with its lowest 50% of atoms held and Al and Sc outermost. In rev-vdW-DF2 it had the lowest surface energy of 9 endings of 5 low-index faces that aren't polar, each in its smallest cell, at chemical potentials midway between those of the film's equilibria with its two neighbouring solids. In rev-vdW-DF2's tests of this slab with Cl, CO and an adatom, a finer k-mesh than the energies' moved an energy of adsorption by up to 0.03 eV (2.3%), a wider cell (where the site was the same) by 0.04 eV (2.8%), and more held layers by 0.11 eV (7.6%), where the percentages are of those energies' mean size.", "method": "Plane-wave PAW DFT in our DFT code. rev-vdW-DF2 made the structures and vibrations, from starts that learned potentials proposed, and r²SCAN+rVV10, optB88-vdW and RPBE are single points on those structures. optB88-vdW is close kin to rev-vdW-DF2, so their agreement shows little, and RPBE has no dispersion, so it binds large fragments too weakly. A star marks what is adsorbed. Each fragment is alone in its cell on a clean face, where a film that grows is crowded and rough. Energies are electronic, with no zero-point energy unless they say so. The slab is Al48Sc16, with its lowest 32 atoms held, in a cell of 1.16 nm² by 25 Å, with a dipole correction. Its k-mesh is 2×2 shifted for structures and 3×3 shifted for energies, which are extrapolated from a Gaussian smearing of 0.2 eV. Each energy had a search for lower electronic states. rev-vdW-DF2's also tested for a magnet, and the other methods have spin only where it found one. Wavenumbers are with the slab held still, so by the reduced mass the stretch of a bond to one of its atoms is too low, by up to about half where that atom is much the lighter. Reactants and products are each at their lowest found, and apart, from runs that aren't among those timed here. Atoms count as bonded within 1.22 times the sum of their covalent radii plus 0.1 Å, and hollows of different stacking aren't told apart.", "search": "The learned potential PET-MAD began 18 scans and 40 guesses with the bonds half made, and refined the lowest, which it also tried at 24 other places. Another learned potential climbed from 32 copies of the lowest tops. DFT tried 4 of the lowest paths, and a lower one may exist. Moves between sites and conformers are taken to be faster than the step. One calculator jumped between all these structures, which is the likely cause of any warning on its trajectory's energy.", "known_errors": ["Against 15 barriers of small molecules on Ru, Rh, Ir and NiAl, derived from measurements (three are those of functionals that match molecular beams, one of them RPBE), the mean absolute error was 0.41 eV (46% of the mean size) in rev-vdW-DF2, 0.50 (55%) in r²SCAN+rVV10, 0.35 (39%) in optB88-vdW and 0.16 (18%) in RPBE. On average rev-vdW-DF2 put the 7 from the gas 0.56 eV (77%) too low, the 5 splittings on the surface 0.29 eV (31%) too low and the 3 recombinations 0.28 eV (22%) too high. In rev-vdW-DF2, 29 differences between them of over 0.2 eV (0.87 on average) were 58% off, and 86% had the right sign. So rev-vdW-DF2 missed our pass mark (0.2 eV and 25%, with differences under 50% off and 85% right in sign). RPBE met it. Trends between faces are barely tested. No measured case had a halogen, a precursor or a large ligand, or was on Mo or a silicide.", "In all 26 whole reactions that were checked against tabulated enthalpies (of metal halides, carbonyls and RuO₄), all four methods put the way from the gaseous precursor to the film too far uphill, by a mean 1.6 to 1.9 eV a molecule (47% to 57% of the mean size). Their spread doesn't show this error, and how it's shared among the steps is unknown.", "A random 162 steps were searched again on PET-MAD alone, about three times as hard and from another seed. In rev-vdW-DF2 its top was over 0.1 eV lower (about 14% of a typical barrier) in 24, and that much higher in 11. Only 10 of the lower ones were converged saddles that lead to the products, and those were at most 0.5 eV lower.", "As a test of the program alone, VASP made r²SCAN+rVV10 single points on the same structures for 1099 steps of smaller fragments without spin. Its barriers differed from our DFT code's by a mean 0.004 eV (0.6% of their mean size), and by at most 0.03."], "outcome": "The top is a saddle that was converged on DFT's forces, with a negative curvature along its mode. DFT relaxations from its two sides gave the structures before and after it. Those could stop at 0.05 eV/Å, so either may be a shelf and no true minimum.", "top_above_the_reactants_eV": {"rev-vdW-DF2": 0.07, "r²SCAN+rVV10": 0.06, "optB88-vdW": 0.02, "RPBE": 0.14, "range": "0.12 eV, of values near zero (0.05 eV without RPBE)"}, "reaction_energy_eV": {"rev-vdW-DF2": -0.16, "r²SCAN+rVV10": -0.29, "optB88-vdW": -0.14, "RPBE": -0.42, "range": "0.28 eV, 111% of their mean size (0.15 eV without RPBE)", "signs": "agree"}, "rates": {"about": "By transition-state theory, at kT/h over the highest in free energy of the top and the two sides, with no tunnelling, diffusion or count of equivalent paths. Where two fragments meet, a constant is per site, and is to be multiplied by both coverages. The adsorbate's atoms vibrate harmonically on a rigid slab, with imaginary modes and those under 50 cm⁻¹ raised to that, which understates the entropy of what is loosely bound.", "°C": [200, 300, 400], "forward": {"rev-vdW-DF2_zero_point_change_to_the_top_eV": -0.03, "rev-vdW-DF2_prefactor_over_the_top_at_300_°C_per_s": "1.3e+12", "log10_rate_constant_per_s": {"rev-vdW-DF2": [11.6, 11.7, 11.8], "r²SCAN+rVV10": [11.7, 11.8, 11.9], "optB88-vdW": [12.2, 12.2, 12.2], "RPBE": [11.0, 11.2, 11.3], "range": [1.2, 1.0, 0.9], "range_without_RPBE": [0.6, 0.5, 0.4]}}, "backward": {"rev-vdW-DF2_zero_point_change_to_the_top_eV": -0.04, "rev-vdW-DF2_prefactor_over_the_top_at_300_°C_per_s": "9.7e+11", "log10_rate_constant_per_s": {"rev-vdW-DF2": [9.8, 10.2, 10.5], "r²SCAN+rVV10": [8.6, 9.2, 9.6], "optB88-vdW": [10.6, 10.9, 11.0], "RPBE": [6.4, 7.4, 8.1], "range": [4.2, 3.5, 2.9], "range_without_RPBE": [2.0, 1.7, 1.4]}}}, "in_rev-vdW-DF2": {"apart": {"AlCpI*": "Al to 2 Al and 1 Sc; I to 1 Al and 1 Sc", "Al(Cp)*": "Al to 3 Al", "I*": "I to 2 Al and 1 Sc"}, "along_the_path": {"before": {"eV_against_the_top_on_the_structures_mesh": -0.07, "parting_Al1–I12_Å": 2.71, "bonded": "Al to 2 Al and 1 Sc; C to 1 Sc; I to 1 Sc"}, "top": {"eV_against_the_top_on_the_structures_mesh": 0.0, "parting_Al1–I12_Å": 3.31, "bonded": "Al to 3 Al and 1 Sc; C to 1 Sc; I to 1 Sc"}, "after": {"eV_against_the_top_on_the_structures_mesh": -0.27, "parting_Al1–I12_Å": 4.86, "bonded": "Al to 3 Al and 1 Sc; I to 2 Al and 1 Sc"}}, "at_the_top": {"bonds_to_the_slab_Å": {"Al1–Al(s)": [2.53, 2.63, 2.78], "Al1–Sc(s)": [3.41], "C6–Sc(s)": [2.71], "I12–Sc(s)": [2.83]}, "own_bonds_Å": {"Al1–C2": 2.09, "C2–C4": 1.45, "C4–C6": 1.4, "C6–C8": 1.44, "C2–C10": 1.46, "C8–C10": 1.39}, "bader_charge_e": "not given, as its basins were doubtful", "work_function_eV": {"clean": 4.43, "with_it": 4.44}, "d_band_centre_of_the_bonded_atoms_when_clean_eV": 1.95, "largest_move_of_a_slab_atom_Å": 0.28, "wavenumbers_cm-1": "39i 20 45 54 76 86 107 118 155 180 207 399 584 620 719 736 755 816 817 858 876 972 979 1028 1055 1096 1228 1298 1361 1390 1450 3020 3067 3118 3129 3141", "structure_Å": "Al1 0.00 0.00 1.75; C2 -1.00 -0.24 3.58; H3 -0.48 0.45 4.25; C4 -2.34 0.00 3.09; H5 -2.83 0.97 3.01; C6 -2.91 -1.24 2.77; H7 -3.96 -1.40 2.47; C8 -1.97 -2.27 3.08; H9 -2.14 -3.34 2.97; C10 -0.82 -1.68 3.59; H11 0.08 -2.20 3.94; I12 2.94 -1.02 2.89; Sc(s) 2.67 -1.31 0.08; Al(s) -0.20 -1.52 -0.26; Al(s) -1.67 1.21 -0.12; Al(s) 1.33 1.27 -0.13; Sc(s) -3.03 -1.32 0.05"}}, "run_times": ["a search for a fragment's poses with the learned potential PET-MAD (76 atoms): 1,183 s on 16 vCPUs (AMD EPYC).", "a search for a step's saddles with the learned potential PET-MAD (76 atoms): 1,157 s on 16 vCPUs (AMD EPYC).", "rev-vdW-DF2 search for a saddle and its ends in our DFT code, with the learned potential PET-MAD choosing the steps, 2 runs (76 atoms): 414 to 1,036 s each on 16 vCPUs (AMD EPYC).", "rev-vdW-DF2 relaxation of a slab in our DFT code (64 atoms): 17 s on 16 vCPUs (AMD EPYC).", "rev-vdW-DF2 single point on a slab in our DFT code, with a search for lower electronic states, 3 runs (64 to 76 atoms): 14 to 187 s each on 16 vCPUs (AMD EPYC).", "r²SCAN+rVV10 single point on a slab in our DFT code, with a search for lower electronic states, 2 runs (64 to 76 atoms): 59 to 94 s each on 16 vCPUs (AMD EPYC).", "optB88-vdW single point on a slab in our DFT code, with a search for lower electronic states, 2 runs (64 to 76 atoms): 23 to 37 s each on 16 vCPUs (AMD EPYC).", "RPBE single point on a slab in our DFT code, with a search for lower electronic states, 2 runs (64 to 76 atoms): 12 to 26 s each on 16 vCPUs (AMD EPYC).", "searches for saddles and their ends with a learned potential, and not DFT (76 atoms): 9 s on one shared H100.", "rev-vdW-DF2 force constants of an adsorbate by finite differences in our DFT code, 2 runs (76 atoms): 411 to 418 s each on 16 vCPUs (AMD EPYC)."]}